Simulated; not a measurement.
{"formula": "AgVO2(IO3)2", "space_group": "Pccn", "property": "a calculation that gave no result", "of": "relaxed structure and ground state", "method": {"name": "HSEsol", "program": "The DFT code and perhaps 0.2.0", "in_general": "The crystal is relaxed with density functional theory in a plane-wave PAW code, using HSEsol, a hybrid of PBEsol with a quarter of exact exchange at short range, with spin. DFT starts from a learned potential's guess (PET-MAD or PET-OMat) where that lies near the starting structure, and from the starting structure too where the guess goes far. A few collinear magnetic orders are tried wherever a moment survives, and the relaxation keeps the starting symmetry unless such an order lowers it. All this is at 0 K, for perfectly ordered crystals, without zero-point energy, spin–orbit coupling, a Hubbard U or long-range dispersion forces. Here r²SCAN relaxes each crystal first and searches its magnetic orders. HSEsol then relaxes it again on a coarser k-mesh, and its energy is corrected to the usual mesh by the change that r²SCAN shows between the two. In HSE06, where we tested it, that leaves an error of about 2 meV per atom in an insulator, and up to 20 in a metal. Where both functionals give a crystal no moments and a gap of over 0.15 eV, and r²SCAN shows that the coarser mesh displaces its structure, that is corrected in the same way."}, "notes": ["Its times may leave out other runs that it had begun."], "structure": {"relaxed_in": null, "starting_structure": "a measured one from the Crystallography Open Database", "before_relaxation": {"space_group": "Pccn", "cell": {"a": 10.709, "b": 17.599, "c": 14.286}, "sites": [["Ag", "8e", 0.2408, 0.135, 0.2419], ["Ag", "8e", 0.2472, 0.1305, 0.0127], ["V", "8e", 0.2363, 0.605, 0.2347], ["V", "8e", 0.2375, 0.6113, 0.9906], ["I", "8e", 0.0036, 0.5125, 0.3763], ["I", "8e", 0.014, 0.217, 0.6242], ["I", "8e", 0.0176, 0.7065, 0.6231], ["I", "8e", 0.0403, 0.0181, 0.3755], ["O", "8e", 0.0689, 0.1196, 0.6229], ["O", "8e", 0.0716, 0.1034, 0.1226], ["O", "8e", 0.1015, 0.1341, 0.8796], ["O", "8e", 0.1036, 0.1126, 0.3793], ["O", "8e", 0.107, 0.2466, 0.7253], ["O", "8e", 0.1085, 0.6657, 0.7213], ["O", "8e", 0.1101, 0.2498, 0.0274], ["O", "8e", 0.112, 0.5272, 0.2759], ["O", "8e", 0.1161, 0.5231, 0.4722], ["O", "8e", 0.1189, 0.6729, 0.5283], ["O", "8e", 0.1263, 0.6679, 0.024], ["O", "8e", 0.1288, 0.5194, 0.9771], ["O", "8e", 0.1345, 0.5142, 0.778], ["O", "8e", 0.1404, 0.674, 0.2209], ["O", "8e", 0.242, 0.6294, 0.8755], ["O", "8e", 0.2495, 0.5663, 0.1263]]}}, "notes_on_the_results": {"notes": ["It was stopped before it finished."]}, "run_times": {"this_calculation": ["The learned potential PET-OMat, first guess at the structure, which DFT may not use (192 atoms): 44 s on 4 vCPUs (AMD EPYC).", "r²SCAN single point, 3 runs (192 atoms): from 2.3 min to 6.9 min (both of those: 4 k-points, spin-polarised) on 16 vCPUs, summing to 14 min.", "r²SCAN relaxation, 2 runs (192 atoms, 4 k-points): 2.1 min (8 steps) and 2.6 min (9 steps) on 16 vCPUs (AMD EPYC).", "HSEsol relaxation, unfinished (192 atoms, 2 k-points): 10 h on 32 vCPUs (AMD EPYC).", "Together these used 325 vCPU-hours."]}}